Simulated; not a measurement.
{"formula": "Mn2C3N2H10Se2", "space_group": "Cmc2_1", "property": "a calculation that gave no result", "of": {"calculation": "magnetocrystalline anisotropy", "settings": {"functional": "r2SCAN", "self-consistent": false}}, "method": {"name": "magnetocrystalline anisotropy, for the crystal as relaxed in r²SCAN+rVV10", "program": "dft"}, "notes": ["The remaining notes are on the crystal's structure and ground state.", "Without a U, the gap in r²SCAN+rVV10 of a compound with moments on an open d shell can be several times too narrow.", "r²SCAN+rVV10 can choose the wrong magnetic order, or give one to a crystal that really has none."], "caution": "The crystal's structure or ground state is in some doubt; see the notes after the results.", "structure": {"cell": {"a": 20.244, "b": 6.594, "c": 6.54}, "sites": [["N", "8b", 0.1247, 0.1946, 0], ["H", "4a", 0, 0.0116, 0.0043], ["H", "4a", 0, 0.2136, 0.182], ["H", "8b", 0.0608, 0.4311, 0.93], ["H", "8b", 0.0611, 0.231, 0.7531], ["H", "8b", 0.1293, 0.0405, -0.0137], ["H", "8b", 0.1278, 0.2256, 0.1532], ["Mn", "8b", 0.2101, 0.3426, 0.8643], ["C", "4a", 0, 0.1775, 0.0181], ["C", "8b", 0.0614, 0.2655, 0.9168], ["Se", "8b", 0.184, 0.3026, 0.4881]], "relaxed_in": "r²SCAN+rVV10", "starting_structure": "a measured one from the Crystallography Open Database"}, "ground_state": {"method": "r²SCAN+rVV10", "program": "dft", "energy_above_hull_meV_per_atom": 57, "magnetic_order": "antiferromagnetic"}, "notes_on_the_results": {"notes": ["The anisotropy is not settled, since spin–orbit coupling cants the spins or mixes the levels too strongly for second variation to hold. Second variation gives K = 0.347 MJ/m³, which isn't given as a value. Spin–orbit coupling is added to the collinear state by second variation. In r²SCAN the spin moments within atomic spheres are Mn ±4.01 μB. Without spin–orbit coupling, and on a rough k-mesh, the gap is about 2.7 eV. The finest k-mesh has 192 points, with 234 empty bands and a smearing of 0.05 eV.", "The remaining notes are on the crystal's structure and ground state.", "A non-collinear magnetic order, of which none was calculated, is likely to be lower."]}, "run_times": {"this_calculation": ["r²SCAN single point with force-theorem magnetic anisotropy, 2 runs (38 atoms, 24 k-points, spin-polarised): 98 s and 4.6 min (192-point k-mesh for the non-self-consistent bands) on 16 vCPUs (AMD EPYC).", "pymatgen, Ewald sums of magnetic dipoles: 1 s on 4 vCPUs (AMD EPYC).", "Together these used 1.7 vCPU-hours."]}}